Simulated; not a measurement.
{"subject": "A step of wet etching: the Si–N bond of Si(SiH₃)₃–NHSiH₃, attacked in water by H₃O⁺ (hydrolysis), with 3 further water molecules", "context": "The cluster is a free molecule that stands for one site of silicon-rich nitride, with no lattice to hold it. The etchant is met in acid baths. Clusters and etchants are crossed systematically, so this needn't be a workable etch, and one step's rate isn't a film's etch rate.", "cluster_smiles": "[SiH3][Si:1]([SiH3])([SiH3])[NH:2][SiH3]", "etchant_smiles": "[OH3+:3]", "numbered_atoms": "1 is the centre, 2 leaves it, and 3 or an atom like it attacks. Protons on N, O, S and halogens are free to move, so the names are of the starting forms.", "total_charge": 1, "method": {"search": "A learned potential (OrbMol-v2), with a correction for the solvent that we fitted to DFT, searched at random for the complexes, intermediates and saddles, with protons passing directly or by way of the other molecules. It kept only paths on which the named etchant breaks the named bond, though a water may bind the centre too, and which leave the cluster's other bonds whole. So an attack by another of the molecules, on another bond or on a capping group may be faster. Most of that search ran on a quicker network that we taught to copy the potential, which then refined the lowest. All structures are closed shells, so no path by way of radicals, or of the solid's own electrons and holes, was searched.", "structures_and_vibrations": "B3LYP-D4 in PySCF, in a C-PCM continuum of water with SMD's radii (but at least 2 Å for metals), then converged the lowest candidates, followed each saddle downhill to both its ends by relaxations in short steps, and gave the vibrations, by differences of its forces. Its basis is def2-SVP on H to F, and def2-TZVP on heavier atoms without the main groups' f functions, with diffuse functions on N, chalcogens and halogens. Every structure, vibration and energy here is from DFT or beyond. ", "energies": "Final energies are single points by PySCF, in the def2-TZVPD basis with density fitting, in SMD's continuum of water at 25 °C, with SMD18's radii for Br and I and at least 2 Å for each metal. Elements past Kr have def2's scalar-relativistic core potentials, and there is no other relativity, no spin–orbit coupling and no counterpoise correction. The second continuum is C-PCM, with 1.2 times the van der Waals radii (1.32 Å for H, and at least 2.4 Å for metals) and no surface tensions. The values in a vacuum are on the same structures. There most ions with two or more negative charges don't bind their last electrons, which only the basis holds in. CCSD(T) is a composite estimate of its basis limit in a vacuum, with ωB97M-V's solvation energy added: Hartree–Fock in quadruple zeta, MP2's correlation extrapolated from triple and quadruple zeta (both by PySCF), and Psi4's DLPNO-CCSD(T) less its local MP2 in triple zeta, with its normal cut-offs, but for a tight one on pairs and looser ones on triples. The bases are jun-cc-pV(n+d)Z for H, B to F and Al to Cl, cc-pwCVnZ for the d block, and aug-cc-pwCVnZ less its highest diffuse shell for the heavier p block, with core potentials from Cu on. The d block's outer cores and the heavier p block's d shells are correlated, and other cores are frozen. On 14 small reactions of ours, the local approximation was 0.014 eV (0.6% of their mean size) from canonical CCSD(T) on average, and at most 0.04 eV (3%), and bound every complex a little too weakly.", "charges_and_bond_orders": "Charges, Wiberg's bond orders (both in intrinsic atomic orbitals) and frontier levels are ωB97M-V's in SMD. Atoms are numbered by their lines in that point's own structure, and angles are in degrees.", "free_energies": "A free energy adds to each method's energy the zero-point and thermal terms of a rigid rotor and harmonic oscillator, with Grimme's free-rotor entropy for soft modes, at 1 mol/L. Each state is the lowest arrangement that was found for it, with no symmetry number or entropy of conformers, so values are for one bond. Changes of conformer and of hydrogen bonds, the moves of protons away from an intermediate's centre or within the reactants' and products' complexes, and a metal's uptake of water are all taken to be fast.", "barriers_and_rates": "The barrier is the largest rise in free energy along the path, from the separate reactants, their complex, or any intermediate that is reached before that rise's top. B3LYP-D4, with estimated thermal terms, judges which minima off the path are so reached. But where such a minimum seemed deep enough to raise the barrier, and its way in lay within about 30 kJ/mol of that top, ωB97M-V at 25 °C settles it for all methods. Every method's barrier is along the path that is lowest by ωB97M-V, which needn't be its own lowest. Rates are Eyring's, with no tunnelling or recrossing. The continuum is that of pure water at 25 °C at every temperature, which is a rough stand-in for a hot or concentrated bath, and its own entropy is counted in the energy. Bringing molecules together costs a gas's entropy here, so a barrier from the separate reactants probably grows too fast with temperature, by roughly 15 kJ/mol in 100 K, and these rates give no reliable activation energy."}, "known_errors": "These calculations missed their check against measurements, in every method. On 31 measured rates of molecules in water, ωB97M-V's barriers are 13 kJ/mol (17%) off on average, which is over a hundredfold in rate. It orders 49 of 53 clearly different pairs of molecules' rates rightly, but its differences are about as far off as the measured ones are large. Against 19 etch rates of Si, Ge and their compounds, each taken as one site's barrier, it's 27 kJ/mol (30%) off, and orders only 16 of 21 clear pairs rightly, so it doesn't predict selectivities. Its 22 activation energies are 30 kJ/mol (51%) too low on average. No molecule tested an oxidation, fluoride's attack on Si, or any bond of Si or Ge but Si–O, and nothing tested HfO₂, ZrO₂, a low-k film or any III–V compound but AlN. For Si–N bonds, ωB97M-V's barriers are 38 kJ/mol (40%) too low on average against six etch rates of silicon nitride, and they wrongly make it faster than silica in dilute HF. Water's own path also runs in such a bath, so a barrier above water's doesn't mean that this etchant slows the step. In our own tests, three new searches in place of the one, with an earlier and less thorough way of following them up, moved 102 barriers by 4 kJ/mol (6%) on average, 13 of them by over 10, and by at most 26. Converging and vibrating the structures again in a triple-zeta basis on every atom moved 21 smaller cases' barriers by 1.2 kJ/mol (1.4%) on average, and by at most 4. The forces leave out the grid's response. Adding it, on a finer grid, moved 34 structures' free energies by 0.3 kJ/mol on average (0.4% of a typical barrier), and by at most 3.", "separate_reactants": {"about": "The zero of every level is the cluster alone at 1 mol/L, and the etchant together with its waters at 1 mol/L, each in the continuum.", "cluster": {"centre": "Si3", "centre's_charge": 0.42, "centre's_neighbours": [{"atoms": "Si3–N2", "group": "NH(Si), which leaves", "length_ang": 1.745, "bond_order": 0.82, "charge": -1.16, "hydrogen_bonds_accepted": 0}, {"atoms": "Si3–Si4", "group": "SiH₃", "length_ang": 2.355, "bond_order": 0.95, "charge": 0.36, "angle_from_the_leaving_atom": 111}, {"atoms": "Si3–Si5", "group": "SiH₃", "length_ang": 2.349, "bond_order": 0.98, "charge": 0.38, "angle_from_the_leaving_atom": 111}, {"atoms": "Si3–Si6", "group": "SiH₃", "length_ang": 2.351, "bond_order": 0.96, "charge": 0.38, "angle_from_the_leaving_atom": 110}], "highest_filled_eV": -8.79, "lowest_empty_eV": 0.885}, "etchant_with_its_waters": {"molecules": "H₃O⁺ + 3 H₂O", "highest_filled_eV": -12.24, "imaginary_modes_counted_as_real_per_cm": ["30i"]}}, "mechanism": "associative: the centre takes a new group, and the bond breaks afterwards", "lowest_path_found": [{"point": "the reactants' complex", "molecules": "Si₅H₁₄N⁺ + 4 H₂O", "free_energy_at_25_C_kJ_per_mol": {"ωB97M-V": 23.8, "PBE0-D3(BJ)": 18.9, "r²SCAN-D4": 26.3, "LC-ωPBE-D3(BJ)": 20.5, "ωB97M-V in C-PCM": 21.6}, "energy_without_thermal_terms_by_ωB97M-V_kJ_per_mol": -41.1, "centre": "Si2", "centre's_charge": 0.29, "centre's_neighbours": [{"atoms": "Si2–N5", "group": "NH₂(Si), which leaves", "length_ang": 1.852, "bond_order": 0.69, "charge": -0.94, "hydrogen_bonds_accepted": 0}, {"atoms": "Si2–Si1", "group": "SiH₃", "length_ang": 2.351, "bond_order": 0.98, "charge": 0.42, "angle_from_the_leaving_atom": 108}, {"atoms": "Si2–Si3", "group": "SiH₃", "length_ang": 2.351, "bond_order": 0.98, "charge": 0.42, "angle_from_the_leaving_atom": 107}, {"atoms": "Si2–Si4", "group": "SiH₃", "length_ang": 2.351, "bond_order": 0.98, "charge": 0.42, "angle_from_the_leaving_atom": 108}]}, {"point": "held point 1", "what": "No lower saddle was found for this part, in which Si2–O10 forms. In its place this is the structure relaxed with Si2–O10 held apart, from which DFT falls to the bonded side when it's let go.", "force_left_on_that_bond_eV_per_ang": 0.13, "free_energy_at_25_C_kJ_per_mol": {"ωB97M-V": 39.7, "PBE0-D3(BJ)": 46.1, "r²SCAN-D4": 51.5, "LC-ωPBE-D3(BJ)": 38.4, "ωB97M-V in C-PCM": 43.0}, "energy_without_thermal_terms_by_ωB97M-V_kJ_per_mol": -20.4, "centre": "Si2", "centre's_charge": 0.28, "centre's_neighbours": [{"atoms": "Si2–N5", "group": "NH₂(Si), which leaves", "length_ang": 1.887, "bond_order": 0.65, "charge": -0.92, "hydrogen_bonds_accepted": 0}, {"atoms": "Si2–Si1", "group": "SiH₃", "length_ang": 2.354, "bond_order": 0.98, "charge": 0.44, "angle_from_the_leaving_atom": 105}, {"atoms": "Si2–Si3", "group": "SiH₃", "length_ang": 2.355, "bond_order": 0.98, "charge": 0.43, "angle_from_the_leaving_atom": 104}, {"atoms": "Si2–Si4", "group": "SiH₃", "length_ang": 2.355, "bond_order": 0.98, "charge": 0.41, "angle_from_the_leaving_atom": 104}, {"atoms": "Si2–O10", "group": "OH₂", "length_ang": 3.366, "bond_order": 0, "charge": -0.83, "hydrogen_bonds_accepted": 0, "angle_from_the_leaving_atom": 171}]}, {"point": "intermediate 1", "what": "an adduct", "molecules": "Si₅H₁₆NO⁺ + 3 H₂O", "free_energy_at_25_C_kJ_per_mol": {"ωB97M-V": 31.0, "PBE0-D3(BJ)": 36.3, "r²SCAN-D4": 39.5, "LC-ωPBE-D3(BJ)": 31.1, "ωB97M-V in C-PCM": 28.8}, "energy_without_thermal_terms_by_ωB97M-V_kJ_per_mol": -44.4, "centre": "Si2", "centre's_charge": 0.35, "centre's_neighbours": [{"atoms": "Si2–N5", "group": "NH₂(Si), which leaves", "length_ang": 2.112, "bond_order": 0.41, "charge": -0.94, "hydrogen_bonds_accepted": 0}, {"atoms": "Si2–Si1", "group": "SiH₃", "length_ang": 2.35, "bond_order": 0.97, "charge": 0.41, "angle_from_the_leaving_atom": 93}, {"atoms": "Si2–Si3", "group": "SiH₃", "length_ang": 2.35, "bond_order": 0.97, "charge": 0.41, "angle_from_the_leaving_atom": 93}, {"atoms": "Si2–Si4", "group": "SiH₃", "length_ang": 2.349, "bond_order": 0.97, "charge": 0.41, "angle_from_the_leaving_atom": 93}, {"atoms": "Si2–O7", "group": "OH₂", "length_ang": 2.057, "bond_order": 0.33, "charge": -0.74, "hydrogen_bonds_accepted": 0, "angle_from_the_leaving_atom": 178}]}, {"point": "saddle 1", "what": "Between the two ends of its descents, Si2–N5 breaks and H27 moves from O8 to O10.", "unstable_mode_per_cm": "554i", "that_mode_mostly_changes": ["O10–H27", "O8–H27"], "free_energy_at_25_C_kJ_per_mol": {"ωB97M-V": 29.7, "PBE0-D3(BJ)": 31.5, "r²SCAN-D4": 29.5, "LC-ωPBE-D3(BJ)": 29.6, "ωB97M-V in C-PCM": 30.8}, "energy_without_thermal_terms_by_ωB97M-V_kJ_per_mol": -32.3, "note": "By ωB97M-V, with the thermal terms, it lies under a neighbouring minimum, and so is no barrier from that side.", "centre": "Si2", "centre's_charge": 0.42, "centre's_neighbours": [{"atoms": "Si2–N5", "group": "NH₂(Si), which leaves", "length_ang": 2.804, "bond_order": 0.11, "charge": -1.01, "hydrogen_bonds_accepted": 0}, {"atoms": "Si2–Si1", "group": "SiH₃", "length_ang": 2.35, "bond_order": 0.98, "charge": 0.41, "angle_from_the_leaving_atom": 83}, {"atoms": "Si2–Si3", "group": "SiH₃", "length_ang": 2.352, "bond_order": 0.97, "charge": 0.39, "angle_from_the_leaving_atom": 82}, {"atoms": "Si2–Si4", "group": "SiH₃", "length_ang": 2.345, "bond_order": 0.98, "charge": 0.41, "angle_from_the_leaving_atom": 76}, {"atoms": "Si2–O8", "group": "OH₂", "length_ang": 1.772, "bond_order": 0.58, "charge": -0.78, "hydrogen_bonds_accepted": 0, "angle_from_the_leaving_atom": 177}], "other_changing_bonds": [{"atoms": "O8–H27", "length_ang": 1.204, "bond_order": 0.42}, {"atoms": "O10–H27", "length_ang": 1.21, "bond_order": 0.41}]}, {"point": "the products' complex", "molecules": "Si₄H₁₀O + SiH₆N⁺ + 3 H₂O", "free_energy_at_25_C_kJ_per_mol": {"ωB97M-V": -17.4, "PBE0-D3(BJ)": -20.3, "r²SCAN-D4": -20.3, "LC-ωPBE-D3(BJ)": -15.5, "ωB97M-V in C-PCM": -23.3}, "energy_without_thermal_terms_by_ωB97M-V_kJ_per_mol": -85.0, "centre": "Si2", "centre's_charge": 0.5, "centre's_neighbours": [{"atoms": "Si2–N5", "group": "NH₃(Si), which leaves", "length_ang": 3.93, "bond_order": 0, "charge": -0.8, "hydrogen_bonds_accepted": 0}, {"atoms": "Si2–Si1", "group": "SiH₃", "length_ang": 2.349, "bond_order": 0.97, "charge": 0.39}, {"atoms": "Si2–Si3", "group": "SiH₃", "length_ang": 2.354, "bond_order": 0.96, "charge": 0.37}, {"atoms": "Si2–Si4", "group": "SiH₃", "length_ang": 2.357, "bond_order": 0.95, "charge": 0.35}, {"atoms": "Si2–O9", "group": "OH", "length_ang": 1.676, "bond_order": 0.74, "charge": -0.89, "hydrogen_bonds_accepted": 1}]}], "barrier": {"at_25_C_kJ_per_mol": {"ωB97M-V": 39.7, "PBE0-D3(BJ)": 46.1, "r²SCAN-D4": 51.5, "LC-ωPBE-D3(BJ)": 38.4, "ωB97M-V in C-PCM": 43.0}, "range_over_the_methods_kJ_per_mol": 13.1, "that_range_as_percent_of_ωB97M-V's_barrier": 33, "by_ωB97M-V_it_runs": "from the separate reactants to held point 1", "its_parts_by_ωB97M-V_kJ_per_mol": {"energy_in_a_vacuum": -39.0, "the_continuum": 18.6, "zero_point_energy": 9.0, "thermal_enthalpy": 3.1, "minus_T_times_entropy": 48.0}, "the_same_rise_by_the_structures'_B3LYP-D4_kJ_per_mol": 49.5}, "rates": [{"celsius": 25, "barrier_by_ωB97M-V_kJ_per_mol": 39.7, "log10_of_the_rate_per_second_with_1_mol_per_L_of_etchant": {"ωB97M-V": 5.8, "PBE0-D3(BJ)": 4.7, "r²SCAN-D4": 3.8, "LC-ωPBE-D3(BJ)": 6.1, "ωB97M-V in C-PCM": 5.3}, "log10_of_the_dilute_rate_constant_from_the_separate_reactants_by_ωB97M-V_L_per_mol_s": 5.8}, {"celsius": 80, "barrier_by_ωB97M-V_kJ_per_mol": 48.6, "log10_of_the_rate_per_second_with_1_mol_per_L_of_etchant": {"ωB97M-V": 5.7, "PBE0-D3(BJ)": 4.7, "r²SCAN-D4": 3.9, "LC-ωPBE-D3(BJ)": 5.9, "ωB97M-V in C-PCM": 5.2}}, {"celsius": 160, "barrier_by_ωB97M-V_kJ_per_mol": 61.2, "log10_of_the_rate_per_second_with_1_mol_per_L_of_etchant": {"ωB97M-V": 5.6, "PBE0-D3(BJ)": 4.8, "r²SCAN-D4": 4.1, "LC-ωPBE-D3(BJ)": 5.7, "ωB97M-V in C-PCM": 5.2}}], "net_reaction": {"about": "That bond's reaction with the neutral reagent, between separate molecules in the continuum with no explicit water, each at 1 mol/L but for water, which is pure. Against eight measured equilibria, ωB97M-V's net reactions are 28 kJ/mol (109%) too favourable for the four in which HF replaces a borate's OH, and 6 (47%) off on average for the rest.", "smiles": "O + [SiH3]N[Si]([SiH3])([SiH3])[SiH3] >> N[SiH3] + O[Si]([SiH3])([SiH3])[SiH3]", "free_energy_at_25_C_kJ_per_mol": {"ωB97M-V": -26.6, "PBE0-D3(BJ)": -21.7, "r²SCAN-D4": -29.3, "LC-ωPBE-D3(BJ)": -19.9, "CCSD(T)": -23.5, "ωB97M-V in C-PCM": -31.4}, "energy_without_thermal_terms_by_ωB97M-V_kJ_per_mol": -10.0}, "starts_in_the_search": 11127, "doubts": ["Some of these results are doubtful; see the notes after them."], "series": ["Si–NHSiH₃, with NH₂ or SiH₃ on the centre, in which what changes is the number of SiH₃ groups on the centre", "Si(SiH₃)₃–NHSiH₃ with each etchant"], "structures_ang": {"the separate cluster": ["Si -0.941 2.638 -0.330", "N -0.769 1.188 0.594", "Si 0.033 -0.312 0.204", "Si 2.087 -0.511 1.338", "Si 0.481 -0.467 -2.097", "Si -1.334 -2.131 0.796", "H -2.279 3.240 -0.095", "H 0.078 3.673 -0.004", "H -0.792 2.283 -1.761", "H -1.075 1.261 1.568", "H 3.019 0.579 0.936", "H 1.884 -0.416 2.810", "H 2.740 -1.815 1.044", "H 1.115 -1.794 -2.326", "H -0.758 -0.390 -2.915", "H 1.423 0.585 -2.562", "H -0.614 -3.415 0.575", "H -1.713 -2.051 2.234", "H -2.585 -2.147 -0.010"], "the reactants' complex": ["Si 0.217 3.204 0.964", "Si 0.908 0.971 0.709", "Si 1.600 0.565 -1.500", "Si 2.596 0.352 2.223", "N -0.559 -0.113 1.025", "Si -1.362 -0.118 2.652", "O -0.369 -3.065 -2.156", "O -1.709 -0.821 -3.123", "O -2.463 0.575 -0.856", "O 0.231 -2.686 0.469", "H -0.032 3.535 2.389", "H -1.021 3.431 0.176", "H 1.309 4.063 0.439", "H 1.958 -0.863 -1.681", "H 2.796 1.412 -1.742", "H 0.531 0.938 -2.460", "H 3.846 1.022 1.783", "H 2.265 0.779 3.606", "H 2.777 -1.121 2.188", "H -1.294 0.126 0.295", "H -1.811 1.265 2.902", "H -2.487 -1.068 2.565", "H -0.337 -0.547 3.623", "H 0.421 -3.180 -2.706", "H 0.061 -2.837 -0.497", "H -0.822 -2.272 -2.526", "H -2.439 -1.057 -3.719", "H -1.114 -0.273 -3.661", "H -2.395 1.523 -1.048", "H -2.226 0.122 -1.700", "H -0.269 -1.113 0.799", "H 1.193 -2.750 0.573"], "held point 1": ["Si -0.316 2.591 0.193", "Si 0.093 0.313 0.625", "Si -1.699 -0.770 1.705", "Si 0.938 -0.969 -1.160", "N 1.477 0.290 1.907", "Si 3.156 0.802 1.390", "O -3.118 -1.853 -1.590", "O 1.540 -2.387 2.650", "O -0.475 1.314 -3.760", "O -2.311 0.849 -1.669", "H -1.724 2.927 0.508", "H 0.572 3.383 1.086", "H -0.002 2.929 -1.215", "H -1.530 -0.592 3.171", "H -2.981 -0.164 1.277", "H -1.696 -2.219 1.386", "H 1.665 -2.131 -0.584", "H -0.198 -1.456 -1.975", "H 1.869 -0.179 -2.002", "H 1.184 0.850 2.723", "H 3.618 -0.272 0.493", "H 3.001 2.087 0.684", "H 3.963 0.914 2.618", "H -2.323 -2.407 -1.547", "H 1.531 -0.702 2.269", "H -3.568 -2.140 -2.399", "H 1.387 -2.950 1.874", "H 0.878 -2.673 3.299", "H -0.851 1.847 -4.478", "H 0.194 1.890 -3.357", "H -2.568 -0.097 -1.694", "H -1.706 0.975 -2.430"], "intermediate 1": ["Si 1.485 2.138 -0.437", "Si -0.379 0.737 -0.143", "Si -0.656 -0.434 1.876", "Si -1.740 0.234 -1.991", "N -1.619 2.329 0.484", "Si -1.878 3.703 -0.663", "O 0.832 -0.789 -0.804", "O 1.785 -3.884 1.156", "O -0.028 -3.277 -0.862", "O 3.013 -1.479 0.499", "H 1.883 2.173 -1.868", "H 1.179 3.523 0.009", "H 2.627 1.622 0.361", "H -1.512 0.311 2.837", "H 0.672 -0.667 2.498", "H -1.283 -1.753 1.601", "H -1.001 0.478 -3.255", "H -2.136 -1.197 -1.941", "H -2.970 1.069 -1.986", "H -1.231 2.682 1.368", "H -1.378 4.933 -0.019", "H -1.106 3.396 -1.887", "H -3.323 3.780 -0.957", "H -2.525 1.922 0.749", "H 1.696 -0.956 -0.312", "H 0.427 -1.708 -0.887", "H 1.410 -3.925 2.051", "H 2.308 -4.697 1.066", "H -0.939 -3.369 -0.542", "H 0.540 -3.606 -0.126", "H 2.675 -2.344 0.832", "H 3.172 -0.944 1.292"], "saddle 1": ["Si 1.608 -2.038 -0.143", "Si -0.217 -0.598 0.200", "Si -0.696 1.054 -1.404", "Si -2.059 -1.521 1.321", "N -1.417 -2.261 -1.713", "Si -0.550 -2.249 -3.236", "O 2.554 1.945 0.845", "O 0.477 0.417 1.474", "O 0.942 3.975 1.936", "O -0.779 2.135 2.606", "H 2.025 -2.565 1.185", "H 1.304 -3.187 -1.031", "H 2.751 -1.279 -0.716", "H 0.574 1.653 -1.895", "H -1.472 2.127 -0.725", "H -1.479 0.574 -2.569", "H -2.124 -1.000 2.713", "H -3.324 -1.172 0.625", "H -1.942 -3.001 1.376", "H -2.371 -1.900 -1.770", "H -1.437 -1.768 -4.322", "H 0.618 -1.334 -3.149", "H -0.055 -3.611 -3.543", "H 3.412 1.767 1.264", "H -1.457 -3.175 -1.260", "H 2.733 1.962 -0.110", "H -0.186 1.224 2.074", "H 1.322 0.908 1.250", "H 1.584 3.381 1.485", "H 0.634 4.589 1.252", "H -0.784 2.011 3.570", "H -0.189 2.937 2.410"], "the products' complex": ["Si 0.045 1.200 -3.422", "Si 1.169 0.429 -1.508", "Si 3.448 1.012 -1.587", "Si 0.967 -1.917 -1.393", "N -2.263 0.608 0.398", "Si -2.815 1.713 1.738", "O 1.210 0.597 2.242", "O 0.420 -2.036 2.556", "O 0.402 1.157 -0.208", "O -2.061 -2.005 1.311", "H -1.402 0.866 -3.335", "H 0.180 2.674 -3.564", "H 0.613 0.550 -4.633", "H 4.157 0.541 -0.366", "H 4.080 0.378 -2.774", "H 3.619 2.487 -1.688", "H 1.596 -2.532 -2.592", "H -0.463 -2.325 -1.347", "H 1.644 -2.458 -0.183", "H -2.872 0.638 -0.430", "H -4.166 1.262 2.121", "H -2.809 3.078 1.179", "H -1.827 1.536 2.817", "H 0.700 1.130 2.871", "H -2.215 -0.402 0.712", "H 0.932 -0.335 2.412", "H 0.744 0.964 0.717", "H 0.393 -2.363 3.470", "H 1.054 -2.616 2.102", "H -1.291 0.852 0.077", "H -2.009 -2.614 0.558", "H -1.179 -2.067 1.748"]}, "notes_on_the_results": {"doubts": ["The highest point of the climb is held point 1, and no saddle, so the barrier is only a rough one."]}, "run_times": ["search by a learned potential (OrbMol-v2) plus a model of solvation (32 atoms): 674 s on 32 vCPUs (AMD EPYC).", "convergence of saddles, with the descents to their ends, by B3LYP-D4 in C-PCM water, in PySCF, 2 runs (32 atoms): 961 to 986 s each on 16 vCPUs (AMD EPYC, Intel Xeon).", "relaxation of the lowest candidates by B3LYP-D4 in C-PCM water, in PySCF, 3 runs (32 atoms): 500 to 816 s each on 16 vCPUs (AMD EPYC, Intel Xeon).", "vibrations by B3LYP-D4 in C-PCM water, in PySCF, 5 runs (32 atoms): 841 to 1,019 s each on 32 vCPUs (AMD EPYC, Intel Xeon).", "search by a learned potential (OrbMol-v2) plus a model of solvation, 3 runs (13 to 19 atoms): 21 to 310 s each on 16 vCPUs (AMD EPYC).", "relaxation of the lowest candidates by B3LYP-D4 in C-PCM water, in PySCF (19 atoms): 248 s on 8 vCPUs (AMD EPYC).", "vibrations by B3LYP-D4 in C-PCM water, in PySCF, 2 runs (15 to 19 atoms): 125 to 286 s each on 16 vCPUs (AMD EPYC, Intel Xeon).", "relaxation of the lowest candidates by B3LYP-D4 in C-PCM water, in PySCF, 4 runs (3 to 15 atoms): 17 to 107 s each on 4 vCPUs (AMD EPYC).", "vibrations by B3LYP-D4 in C-PCM water, in PySCF, 3 runs (3 to 13 atoms): 7 to 149 s each on 4 vCPUs (AMD EPYC, Intel Xeon).", "search by a learned potential (OrbMol-v2) plus a model of solvation, 2 runs (3 to 7 atoms): 10 to 22 s each on 4 vCPUs (AMD EPYC).", "def2-TZVPD single points in PySCF, in four functionals in SMD water, and in ωB97M-V also in C-PCM and a vacuum, 10 runs (3 to 32 atoms): 18 to 1,545 s each on 4 vCPUs (AMD EPYC)."]}